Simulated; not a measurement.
{"formula": "YHfCu2Ga2", "space_group": "P-6m2", "property": "electron–phonon coupling and superconductivity", "method": {"name": "An attempt at harmonic phonons and their coupling to the electrons by linear response in r²SCAN, without spin–orbit coupling, and then at the isotropic Eliashberg equations, with an assumed μ* of 0.13, the conventional value (arXiv:cond-mat/9604124), which we take at the phonons' root mean square energy", "program": "dft", "known_error": "In our tests on 39 superconductors it gave 0.3 to 5.5 times the measured transition temperature, and typically 1.3 times, on 20 its λ was typically 1.5 times the value inferred from experiment, and a few metals that hardly superconduct, or don't, got transitions of up to 12 K."}, "notes": ["The DFT code relaxed the crystal again in r²SCAN, where its volume is 0.1% larger and its cell's proportions change by 2%. Linear response gave its harmonic phonons and their coupling to the electrons, on a mesh that stands for a supercell 13 Å wide. The electrons' smearing of 0.4 eV, with which the phonons were calculated, can hide a weak charge-density wave. For the sums over the Fermi surface, the phonons and their coupling were interpolated onto a much denser mesh."], "caution": "Some of these results are doubtful; see the notes after them.", "values": {"electron_phonon_coupling_lambda": null, "superconducting_temperature_K": null}, "structure": {"cell": {"a": 4.223, "c": 6.866}, "sites": [["Y", "1a", 0, 0, 0], ["Hf", "1b", 0, 0, 0.5], ["Cu", "2h", "1/3", "2/3", 0.3031], ["Ga", "2i", "2/3", "1/3", 0.2747]], "relaxed_in": "r²SCAN", "starting_structure": "a calculated one from the Open Quantum Materials Database"}, "ground_state": {"method": "r²SCAN", "program": "dft", "energy_above_hull_meV_per_atom": 6, "magnetic_order": "ferromagnetic"}, "notes_on_the_results": {"notes": ["No value is given. The ground state has moments, which a run in PBEsol didn't keep, and this calculation is of the crystal without them.", "The run's numbers follow all the same. They may be far off.", "Coupling: λ = 0.97, with 0.77 states per eV per atom at r²SCAN's Fermi level. The density of states is averaged over much less than 0.1 eV, and a mean over that range differs from it. The phonons that couple have a logarithmic mean of 10.0 meV and a root mean square of 13.0 meV, so λ⟨ω²⟩ = 163 meV². That product goes inversely as the mass of the atoms that move, so it weighs light atoms most, and compares the strength of scattering only between crystals of like masses. The highest phonon is 30.9 meV.", "Phonons under 11.5 meV give half of λ. By wavevector, the 35% of the zone that couples most strongly gives half. The three lowest of the 18 branches give 51%. By the atoms that move, Y gives 0.17, Hf gives 0.25, Cu gives 0.19 and Ga gives 0.36.", "Transition: the isotropic Eliashberg equations give 6.3 K with an assumed repulsion of μ* = 0.13 at the phonons' root mean square energy, 7.7 K with 0.10 and 5.0 K with 0.16. McMillan's formula gives 6.6 K, and Allen and Dynes's 6.9 K.", "The anisotropic equations, which let the gap vary over the Fermi surface as it can in a clean crystal, and follow the density of states away from the Fermi level, give 7.2 K. At a quarter of that temperature, the middle 90% of the states at the Fermi level have gaps of 0.71 to 1.45 meV, a spread of 66% of their mean.", "The coupling makes the electrons 1 + λ = 1.97 times as heavy, and with that their heat capacity over the temperature is γ = 21.35 mJ/(mol K²) per formula unit. The bands alone give a plasma energy of E = 3.3 eV and a Fermi speed of v = 0.31 × 10⁶ m/s, in the mean over directions. Without defects, the London penetration depth is then ħc√(1 + λ)/E = 83 nm. Mitrović's fit gives a superconducting gap of Δ = 1.03 meV for the isotropic transition, and so a coherence length of ħv/(πΔ(1 + λ)) = 32.2 nm.", "With an eighth of the points on the mesh for the Fermi surface, λ comes out within 1%, and the transition 0.1 K lower. The density of states on the mesh for the Fermi surface is 3% below the converged one, so λ is probably about as much too low. The figure that is given for the states at the Fermi level is the converged one, and not the mesh's. The phonons' own mesh wasn't refined. At q = (0.5, 0, 0) and q = (0.5, 0, 0.5) in the reciprocal axes of the cell that is given, where a distortion would double the primitive cell, the phonons are merely interpolated, so an instability there could be missed.", "The remaining notes are on the crystal's structure and ground state.", "DFT often gives a metal weak moments that the real one lacks, so this one's may not be real."]}, "run_times": {"this_property": ["r²SCAN single point, 2 runs (6 atoms): 4 s (144 k-points) and 7 s (1,008 k-points) on 4 vCPUs (AMD EPYC).", "r²SCAN relaxation (6 atoms, 486 k-points, 7 steps): 15 s on 4 vCPUs (AMD EPYC).", "r²SCAN DFPT electron–phonon coupling with its ground state, Boltzmann resistivity and Eliashberg equations (6 atoms, 486 k-points, 18-point q-mesh, 9,216-point fine k- and q-mesh): 8.8 min on 60 vCPUs (Intel Xeon).", "Together these used 8.9 vCPU-hours."]}}